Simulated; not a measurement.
{"formula": "ScPd4CuGa2", "space_group": "P4/mmm", "property": "plasma frequency and Fermi velocity", "method": {"name": "r²SCAN", "program": "The DFT code and BoltzTraP2 26.3.1", "known_error": "In our tests on 28 metals, its plasma frequencies missed the measured ones by 13% in the median and were mostly too high, most of all in the magnets Fe and FeSn, at 1.7 and 2.6 times the measured."}, "notes": ["BoltzTraP2 interpolated the bands from 1056 irreducible k-points. The sums over the Fermi surface are at 300 K, without spin–orbit coupling. The plasma frequency is Drude's, unscreened. All electrons are taken to have one mean free path λ, which isn't calculated. Correlations that make electrons heavier are left out."], "structure": {"cell": {"a": 4.382, "c": 6.163}, "sites": [["Sc", "1a", 0, 0, 0], ["Pd", "4i", 0, 0.5, 0.2605], ["Cu", "1d", 0.5, 0.5, 0.5], ["Ga", "1b", 0, 0, 0.5], ["Ga", "1c", 0.5, 0.5, 0]], "relaxed_in": "r²SCAN", "starting_structure": "a calculated one from the Open Quantum Materials Database"}, "values": {"plasma_frequency_eV": 5.32, "rms_fermi_velocity_1e5_m_per_s": 5.85, "resistivity_times_mean_free_path_1e-16_ohm_m2": 10.7, "lowest_plasma_frequency_eV": 4.2, "highest_plasma_frequency_eV": 5.8, "resistivity_times_mean_free_path_along_best_axis_1e-16_ohm_m2": 9.11, "resistivity_times_mean_free_path_along_worst_axis_1e-16_ohm_m2": 16.5}, "ground_state": {"method": "r²SCAN", "program": "dft", "energy_above_hull_meV_per_atom": 44, "magnetic_order": "none"}, "notes_on_the_results": {"notes": ["The plasma frequency is 5.80 eV in the ab plane and 4.20 along c, with a root mean square of 5.32. On their own k-mesh, these sums have 0.47 states per eV and atom at the Fermi level.", "The resistivity times λ is 9.11 × 10⁻¹⁶ Ω m² in the ab plane and 16.5 along c, with a harmonic mean of 10.7."]}, "run_times": {"this_property": ["r²SCAN single point with band energies, 2 runs (8 atoms, 392 k-points): 16 s (bands at 75 k-points) and 16 s (bands at 168 k-points) on 4 vCPUs (AMD EPYC).", "r²SCAN single point with band energies, 5 runs (8 atoms, 392 k-points): from 9 s (bands at 396 k-points) to 17 s (bands at 1,056 k-points) on 16 vCPUs (AMD EPYC), summing to 66 s.", "BoltzTraP2, band interpolation and Boltzmann transport, 4 runs (8 atoms, 5 bands): from 6 s (75 irreducible k-points) to 13 s (1,056 irreducible k-points) on 4 vCPUs (AMD EPYC), summing to 32 s.", "Together these used 22 vCPU-minutes."]}}